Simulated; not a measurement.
{"formula": "Y8PSe3S4", "space_group": "R-3m", "property": "Bader charges", "method": {"name": "r²SCAN, with Bader's analysis of the density", "program": "our DFT code", "known_error": "In our tests on over 100 crystals, our DFT code's and VASP's mean charges of an element differed by 0.01 e in the median, and by about 0.3 e at most, in perchlorates, where our DFT code's match a calculation with all the electrons."}, "notes": ["Sites are numbered by element in the order of the structure's list, and are given only where an element's atoms differ by 0.05 e or more.", "A Bader charge is not an oxidation state: in a salt it's usually smaller, and in an alloy it also counts how the atoms share the space.", "Our own script averages the atoms' charges, and gives any maximum of the density on a bond between two like atoms of a non-metal or metalloid to those atoms.", "Electrons between the atoms, as in an electride, count as an atom's unless the density has a maximum there."], "structure": {"cell": {"a": 7.979, "c": 19.509}, "sites": [["Y", "6c", 0, 0, 0.242], ["Y", "18h", 0.1583, 0.8417, 0.0864], ["P", "3a", 0, 0, 0], ["Se", "9e", 0.5, 0, 0], ["S", "3b", 0, 0, 0.5], ["S", "9d", 0.5, 0, 0.5]], "relaxed_in": "r²SCAN", "starting_structure": "a calculated one from the Alexandria database"}, "values": {"mean_charges_e": {"Y": 1.73, "P": -2.14, "Se": -1.56, "S": -1.75}, "charges_of_unlike_sites_e": {"S1": -1.62, "S2": -1.8}, "mean_basin_volumes_Å3": {"Y": 15.6, "P": 30.2, "Se": 31.1, "S": 27.6}}, "ground_state": {"method": "r²SCAN", "program": "our DFT code", "energy_above_hull_meV_per_atom": 10, "magnetic_order": "none"}, "run_times": {"this_property": ["Our DFT code, r²SCAN single point with Bader charges (16 atoms, 676 k-points): 18 s on 16 vCPUs (AMD EPYC)."]}}